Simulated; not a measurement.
{"material": "amorphous Si₄₉C₄₀N₁₁ at 2.613 g/cm³", "nominal_atomic_percent": {"C": 40.0, "N": 11.0, "Si": 49.0}, "how_its_cells_were_made": "Learned potentials (NEPs) cooled 6 melts of about 100 atoms (starting temperature 3500 to 4500 K) at 8.9 to 120 K/ps, at the stated density. Of several coolings of each, the amorphous one of lowest energy was annealed by the learned potential PET-MAD. The amorphous ones were 6 from the NEP fitted to PBEsol. VASP, in r²SCAN+rVV10 without spin, then relaxed each glass's atoms at 0 K. Springs hindered gas molecules from forming while it was hot. The density is an input. So fast a quench leaves far more dangling bonds than a real film has, and the composition may really crystallise or unmix.", "cell": "Number 6 of 6. One cell's values scatter about the glass's.", "atoms_in_the_cell": {"C": 41, "N": 12, "Si": 50}, "structure": {"method": "A learned potential's quench, last relaxed in r²SCAN+rVV10 by our DFT code.", "cubic_cell_side_angstrom": 10.948, "positions_angstrom": {"C": [[5.75, 2.81, 0.45], [7.15, 7.83, 10.55], [5.31, 8.69, 1.95], [6.51, 2.09, 8.91], [8.13, 8.97, 2.55], [8.31, 4.05, 7.06], [5.22, 4.22, 7.18], [3.38, 7.04, 3.29], [5.04, 0.91, 6.46], [0.07, 5.55, 7.02], [5.62, 7.22, 8.01], [8.55, 7.14, 7.71], [9.53, 0.65, 3.11], [3.27, 10.39, 4.17], [9.29, 9.6, 0.06], [2.36, 10.21, 7.29], [3.05, 3.43, 9.97], [8.29, 3.35, 3.82], [1.5, 2.1, 3.71], [10.42, 9.25, 8.01], [5.31, 3.39, 3.46], [6.23, 6.12, 4.3], [0.72, 1.27, 8.74], [5.84, 8.99, 5.03], [3.61, 1.27, 1.57], [0.36, 0.2, 5.74], [1.97, 6.61, 0.4], [9.66, 3.72, 3.07], [1.49, 5.0, 4.52], [6.2, 0.63, 3.2], [4.7, 5.88, 0.46], [2.29, 2.94, 6.72], [0.75, 2.1, 0.78], [10.94, 2.74, 8.86], [6.55, 10.92, 0.27], [3.33, 5.95, 6.3], [7.45, 6.65, 4.9], [4.25, 3.61, 4.46], [7.23, 9.98, 8.07], [3.75, 0.56, 9.64], [4.16, 9.03, 0.71]], "N": [[6.87, 5.03, 9.56], [10.76, 7.28, 9.76], [1.78, 8.27, 5.06], [2.74, 4.19, 1.96], [10.14, 5.77, 5.74], [8.85, 9.4, 5.49], [8.76, 2.64, 0.27], [7.36, 4.82, 1.6], [10.23, 4.71, 0.25], [8.33, 1.2, 5.51], [1.38, 9.69, 10.23], [10.5, 3.11, 5.77]], "Si": [[4.36, 5.94, 7.86], [5.64, 8.88, 7.26], [8.94, 4.13, 1.32], [0.64, 10.7, 7.55], [9.61, 10.93, 5.02], [2.45, 0.56, 2.91], [6.56, 0.76, 7.58], [5.44, 7.66, 0.39], [2.41, 6.68, 4.86], [6.18, 4.67, 0.26], [10.19, 3.84, 7.49], [4.51, 10.84, 0.27], [6.8, 4.46, 3.27], [7.2, 1.84, 10.74], [1.88, 2.75, 8.55], [8.71, 9.06, 7.26], [6.78, 3.86, 8.2], [2.51, 3.71, 3.63], [0.99, 1.95, 5.53], [1.86, 4.8, 6.35], [5.2, 2.07, 2.18], [4.66, 2.29, 9.87], [1.0, 9.69, 2.16], [7.69, 8.53, 4.48], [4.24, 2.74, 6.32], [2.25, 8.6, 0.49], [10.69, 9.07, 9.85], [10.44, 2.99, 10.64], [5.13, 7.71, 3.63], [10.93, 6.33, 0.25], [7.5, 9.68, 10.11], [9.59, 10.08, 1.96], [1.99, 9.93, 5.6], [10.42, 7.18, 8.08], [10.86, 2.06, 2.62], [4.86, 5.09, 5.51], [8.64, 7.93, 0.91], [2.51, 2.81, 0.84], [7.87, 1.42, 3.71], [10.66, 4.61, 4.51], [5.09, 10.75, 4.72], [2.49, 8.73, 3.52], [8.68, 2.9, 5.62], [6.61, 10.07, 2.02], [3.2, 5.89, 1.69], [1.7, 0.46, 10.11], [3.97, 10.61, 7.82], [3.32, 5.47, 10.05], [7.1, 6.76, 8.98], [8.47, 5.92, 6.28]]}}, "density": {"method": "It's an input.", "g_per_cm3": 2.61}, "pressure": {"method": "The static pressure at that density, in r²SCAN+rVV10 by our DFT code.", "known_error": "It was within 1.5 GPa of VASP's in 19 films. It depends on the quench, and isn't a prediction of a deposited film's stress.", "caution": "Some of these results are doubtful; see the notes after them.", "gpa": -13.6, "notes_on_the_results": {"caution": ["At this density the quenched network is strongly stretched, so the values below aren't those of a film that is free of stress."]}}, "thermal_conductivity": {"method": "Calculated by the harmonic theory of Allen and Feldman, in r²SCAN+rVV10 without spin, by our plane-wave PAW DFT code. That relaxed the cell's atoms again at its volume, to 0.003 eV/Å, and found its force constants by perturbation theory, at 500 eV and the k-point (¼, ¼, ¼). They were interpolated to 4×4×4 wavevectors. The long-ranged forces of the Born charges are left out in this cell, where the filled and empty levels at that k-point, which may be a defect's, lie within 0.5 eV, and the levels there are smeared by 0.05 eV. A mode's diffusivity sums its couplings to the others by the heat flux, and we gave that sum's delta function a Gaussian's standard deviation of 1.6 meV, which is four spacings of the lower half of the modes. The modes have Bose–Einstein statistics, and the structure is frozen at every temperature. Anharmonicity, the long free paths of sound waves, any electrons' heat and a film's interfaces are left out.", "known_error": "It failed its check, and can read far too low. For 17 films of silicon nitride, silicon and carbon at room temperature, it gave a median 0.7 of the measured value, and 0.4 to 1.0 for eight in ten. It told them apart no better than one constant does. Hydrogenated silicon came out at a third of the measured value, and a bulk diamond-like carbon at under a tenth. Three carbon films read 0.8 to 1.5 at room temperature, and 0.4 to 0.9 at 100 K.", "cautions": ["Some of these results are doubtful; see the notes after them."], "at_300_k_w_per_m_k": 1.23, "along_x_y_and_z_at_300_k_w_per_m_k": [1.26, 1.24, 1.2], "by_temperature_w_per_m_k": {"100 K": 0.513, "150 K": 0.8, "200 K": 1.0, "250 K": 1.14, "300 K": 1.23, "400 K": 1.35, "500 K": 1.41, "600 K": 1.45}, "notes_on_the_results": {"cautions": ["In this cell, halving or doubling the Gaussian changes the value at 300 K by 13%.", "In this cell, halving or doubling the Gaussian changes the value at 100 K by 27%."]}}, "run_times": ["r²SCAN+rVV10 relaxation, perturbation theory and Allen–Feldman sums in our DFT code (103 atoms): 490 s on 16 vCPUs (AMD EPYC)."]}